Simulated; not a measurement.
{"material": "amorphous Al₅₂Y₄₈ oxide", "family": "amorphous high-κ oxides", "design": {"base": "Al", "second": "Y", "second_percent": 48, "third": null, "third_percent": 0, "fourth": null, "fourth_percent": 0, "nitrogen": 0}, "nominal_atomic_percent": {"Al": 20.8, "O": 60.0, "Y": 19.2}, "method": "One cell of this glass, which learned potentials quenched from the melt and DFT then relaxed. One cell's values scatter about the glass's. Springs kept the hot anions from pairing. So fast a quench leaves more disorder than a real glass has, and the composition may really crystallise or unmix. VASP then calculated the cells in r²SCAN+rVV10 at one k-point, without spin. A cell counts as relaxed if no force is over 0.15 eV/Å. A learned potential proposes how the ions follow a strain or a field, and directions in which it slides are pinned. That can leave one cell's modulus a fifth too high. The moduli are Voigt's averages, an upper bound. Neighbours are counted within 1.32 times the cation's usual distance to its three nearest anions, and their means are over the cations. The mean bond length averages each kind of bond's median. The formation energy is from the elements' crystals and molecules, whose runs had their own cutoff and k-meshes, with no correction. The electrons' responses are plain r²SCAN's. The spectrum is of independent electrons on a finer mesh, with the empty bands raised by HSE06's shift. Tauc's line is fitted where α is 30,000 to 200,000 per cm, and no gap is given where it ends well below the cells' lowest transitions. The index is at 633 nm, from ε∞ in a finite field, with that spectrum's dispersion.", "check_against_measurements": {"summary": "Against measurements on dense films and bulk glasses of oxides and oxynitrides, this method's mean error, and its root-mean-square error in a change, were: density 1% low and 5% (45 cases); Young's modulus 18% low and 21% (29 cases); index 1% high and 3% (34 cases); dielectric constant κ 3% low and 37% (76 cases); Tauc gap 13% low and 23% (31 cases, and 1 with no value). Over amorphous materials of all sorts, they were 1% high and 2% for 50 bond lengths, and 1% high and 13% for 53 coordination numbers. No formation energy or thermal conductivity was compared.", "properties": {"density": {"bar": "met", "least_change_taken_as_resolved": "12%"}, "Young's modulus": {"bar": "missed, with an error in a change of 21% (23% among films), against a bar of 11% and 64% for predicting no change", "least_change_taken_as_resolved": "26%"}, "refractive index": {"bar": "missed, with an error in a change of 4.1% among films, against a bar of 3.5% and 19% for predicting no change", "least_change_taken_as_resolved": "7%"}, "dielectric constant κ": {"bar": "missed, with an error in a change of 37% (45% among films), against a bar of 15% and 90% for predicting no change", "least_change_taken_as_resolved": "57%"}, "Tauc gap": {"bar": "missed, with an error in a change of 23%, against a bar of 9% and 39% for predicting no change", "least_change_taken_as_resolved": "26%"}, "mean bond length": {"bar": "missed, with an error in a change of 2.7% among films, against a bar of 2% and 22% for predicting no change", "least_change_taken_as_resolved": "4%"}, "mean coordination number": {"bar": "missed, with an error in a change of 13% (15% among films), against a bar of 10% and 69% for predicting no change", "least_change_taken_as_resolved": "17%"}}}, "atoms_in_the_cell": {"Al": 21, "O": 60, "Y": 19}, "density_g_per_cm3": 4.175, "youngs_modulus_gpa": 133.243, "mean_coordination": 5.225, "mean_bond_length_angstrom": 2.079, "formation_energy_ev_per_atom": -3.554, "bulk_modulus_gpa": 96.36, "shear_modulus_gpa": 52.477, "failures": [], "structure_from_the_learned_potential": {"cubic_cell_side_angstrom": 10.876, "positions_angstrom": {"Al": [[6.518, 4.872, 9.324], [2.023, 5.82, 7.322], [3.514, 8.946, 0.3], [5.181, 0.434, 9.359], [10.44, 7.502, 8.298], [10.6, 6.373, 5.267], [7.889, 9.793, 0.758], [0.506, 3.752, 5.187], [6.59, 8.598, 6.258], [9.702, 2.266, 7.416], [2.838, 7.928, 5.522], [5.052, 5.841, 6.806], [8.564, 7.471, 2.679], [2.171, 10.602, 2.529], [1.508, 7.944, 3.451], [3.222, 5.705, 9.948], [1.571, 2.278, 1.024], [8.587, 5.952, 10.573], [8.737, 10.862, 5.458], [8.917, 5.11, 7.572], [4.466, 2.891, 0.465]], "O": [[9.078, 4.195, 10.84], [9.271, 7.094, 4.235], [3.524, 7.408, 9.632], [10.398, 10.689, 4.889], [8.15, 9.45, 6.317], [4.167, 4.653, 0.163], [1.722, 5.854, 0.071], [8.368, 1.333, 6.616], [1.317, 2.272, 10.129], [2.856, 9.452, 6.367], [9.609, 1.3, 8.895], [4.229, 1.797, 10.012], [9.226, 0.015, 0.287], [1.712, 9.139, 10.664], [2.437, 4.675, 8.612], [0.997, 6.596, 2.523], [7.897, 4.258, 6.457], [8.084, 0.345, 3.92], [4.988, 0.95, 7.652], [1.07, 7.603, 5.129], [0.094, 2.34, 6.174], [1.008, 0.75, 1.584], [6.848, 7.108, 2.967], [4.309, 9.823, 9.8], [6.769, 5.809, 10.838], [7.94, 5.827, 8.805], [7.365, 4.236, 3.147], [1.705, 3.616, 3.945], [7.701, 8.625, 10.344], [0.998, 5.163, 6.119], [9.169, 6.367, 1.402], [10.161, 6.565, 9.814], [6.582, 10.442, 1.757], [4.757, 7.784, 0.961], [0.906, 9.31, 2.593], [9.717, 6.57, 6.9], [3.245, 8.038, 3.827], [8.989, 8.987, 1.975], [10.012, 3.883, 8.136], [10.024, 4.708, 4.498], [1.268, 7.249, 7.987], [10.278, 9.194, 8.709], [0.588, 3.694, 1.343], [6.774, 3.21, 8.978], [1.684, 0.284, 8.212], [4.994, 4.214, 6.196], [5.603, 9.358, 5.013], [3.444, 6.599, 6.529], [3.158, 2.646, 1.623], [3.568, 10.001, 1.718], [6.862, 0.424, 9.773], [6.098, 2.85, 1.064], [6.302, 6.837, 6.064], [8.857, 2.079, 1.944], [5.527, 1.822, 4.721], [4.22, 4.905, 3.203], [6.219, 8.911, 7.942], [2.646, 0.31, 4.108], [2.907, 1.975, 6.219], [5.192, 5.725, 8.567]], "Y": [[0.274, 0.151, 9.991], [0.334, 7.587, 0.702], [6.836, 1.695, 2.871], [2.342, 4.91, 2.135], [3.782, 3.245, 4.582], [2.839, 2.206, 8.36], [5.858, 5.323, 1.886], [2.514, 9.039, 8.505], [6.458, 2.606, 6.834], [4.394, 0.145, 5.647], [8.072, 2.099, 10.574], [9.475, 4.129, 2.27], [5.782, 7.743, 9.74], [7.661, 5.607, 4.779], [0.306, 4.328, 10.017], [9.886, 0.05, 2.658], [1.288, 0.42, 5.889], [8.172, 10.021, 8.546], [5.286, 8.888, 2.803]]}}, "structure_relaxed_by_dft": {"cubic_cell_side_angstrom": 10.855, "positions_angstrom": {"Al": [[6.492, 4.856, 9.312], [2.016, 5.809, 7.306], [3.505, 8.887, 0.29], [5.17, 0.43, 9.356], [10.42, 7.494, 8.274], [10.578, 6.363, 5.258], [7.88, 9.774, 0.738], [0.494, 3.739, 5.18], [6.587, 8.571, 6.242], [9.671, 2.265, 7.407], [2.84, 7.911, 5.506], [5.036, 5.824, 6.794], [8.547, 7.465, 2.674], [2.177, 10.581, 2.512], [1.484, 7.931, 3.452], [3.22, 5.698, 9.934], [1.579, 2.284, 1.022], [8.562, 5.95, 10.546], [8.724, 10.829, 5.44], [8.898, 5.093, 7.557], [4.466, 2.889, 0.468]], "O": [[9.059, 4.195, 10.821], [9.254, 7.078, 4.224], [3.517, 7.409, 9.641], [10.385, 10.681, 4.874], [8.15, 9.412, 6.298], [4.17, 4.644, 0.158], [1.724, 5.857, 0.082], [8.345, 1.299, 6.622], [1.324, 2.282, 10.11], [2.86, 9.432, 6.355], [9.588, 1.302, 8.886], [4.213, 1.785, 10.006], [9.214, 0.021, 0.286], [1.697, 9.116, 10.651], [2.433, 4.675, 8.6], [0.955, 6.587, 2.529], [7.898, 4.219, 6.44], [8.063, 0.344, 3.91], [4.978, 0.947, 7.648], [1.066, 7.592, 5.132], [0.086, 2.33, 6.169], [1.02, 0.75, 1.568], [6.834, 7.11, 2.969], [4.309, 9.794, 9.789], [6.754, 5.795, 10.818], [7.911, 5.81, 8.78], [7.34, 4.231, 3.133], [1.684, 3.592, 3.929], [7.715, 8.589, 10.312], [0.995, 5.151, 6.102], [9.141, 6.361, 1.395], [10.136, 6.557, 9.786], [6.58, 10.416, 1.745], [4.753, 7.731, 0.979], [0.905, 9.305, 2.594], [9.697, 6.553, 6.889], [3.226, 8.02, 3.809], [8.991, 8.968, 1.954], [9.999, 3.876, 8.128], [9.992, 4.695, 4.496], [1.267, 7.235, 7.975], [10.264, 9.186, 8.683], [0.587, 3.693, 1.338], [6.759, 3.197, 8.955], [1.69, 0.285, 8.197], [4.981, 4.197, 6.182], [5.6, 9.33, 4.998], [3.438, 6.584, 6.517], [3.165, 2.652, 1.637], [3.565, 9.966, 1.696], [6.852, 0.404, 9.774], [6.102, 2.841, 1.051], [6.294, 6.813, 6.059], [8.85, 2.081, 1.946], [5.522, 1.814, 4.717], [4.205, 4.909, 3.207], [6.196, 8.91, 7.915], [2.662, 0.313, 4.09], [2.904, 1.972, 6.205], [5.165, 5.716, 8.556]], "Y": [[0.282, 0.161, 9.979], [0.302, 7.591, 0.701], [6.823, 1.708, 2.871], [2.323, 4.922, 2.141], [3.766, 3.223, 4.553], [2.836, 2.212, 8.343], [5.83, 5.354, 1.885], [2.504, 9.028, 8.491], [6.433, 2.589, 6.813], [4.393, 0.135, 5.647], [8.055, 2.099, 10.565], [9.457, 4.134, 2.26], [5.783, 7.74, 9.709], [7.645, 5.585, 4.769], [0.307, 4.333, 10.003], [9.867, 0.061, 2.641], [1.295, 0.411, 5.879], [8.17, 10.025, 8.513], [5.282, 8.88, 2.797]]}}, "run_times": ["melt and quench on the learned potential PET-MAD-S 1.6 (with VASP's single points, to correct its pressure), 6 runs (100 atoms): 2,817 to 8,930 s each on 4 vCPUs (AMD EPYC, Intel Xeon).", "r²SCAN+rVV10 relaxation in VASP, 6 runs (100 atoms): 352 to 1,334 s each on 16 vCPUs (AMD EPYC, Intel Xeon).", "r²SCAN response to a field in VASP, 4 runs (100 atoms): 1,137 to 1,888 s each on 16 vCPUs (AMD EPYC).", "r²SCAN+rVV10 force constants in VASP, 4 runs (100 atoms): 449 to 788 s each on 16 vCPUs (AMD EPYC, Intel Xeon).", "r²SCAN+rVV10 elastic constants in VASP, 6 runs (100 atoms): 726 to 1,577 s each on 16 vCPUs (AMD EPYC, Intel Xeon).", "HSE06 levels in VASP, 4 runs (100 atoms): 194 to 300 s each on 16 vCPUs (AMD EPYC).", "r²SCAN optical spectrum in VASP, 4 runs (100 atoms): 427 to 1,645 s each on 16 vCPUs (AMD EPYC, Intel Xeon)."]}